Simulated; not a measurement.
{"film": "amorphous In–Ga–Zn oxide (In:Ga:Zn = 1:3:2)", "defect": "one added H", "method": "Plane-wave PAW DFT in VASP 6.6.1, with the potentials In_d, Ga_d_GW, Zn, O and H, at 450 eV, in a periodic amorphous cell of about 72 metal atoms, made self-consistent at the one k-point (¼, ¼, ¼). Each run begins with a rough one in PBEsol, which in a charged cell gives a BRMIX warning, as it starts from neutral atoms. Every run is a single point at a structure that r²SCAN relaxed in our DFT code, in a cell that a learned potential had quenched. A defect's structure is a minimum from a search about one site. It needn't be the lowest there, nor its charge the stable one. The cell has one defect for about 100 O, and a uniform background cancels any charge. Its O are matched to the perfect film's by the least movement, which also names any vacant site, and a distance from the defect is from the nearest of that site and its H. r²SCAN and LAK are meta-GGAs, and HSE06 is a screened hybrid. A shift is a core electron's binding energy, as XPS sees it, less its element's mean in the perfect cell. An initial-state shift has no hole, and is that of the depth of r²SCAN's 1s level, for the metals too. A shift with the hole comes from the cost in total energy of taking an electron from one atom's O 1s, In 3d, Ga 2p or Zn 2p shell and out of the cell, while the valence electrons relax, without spin, and the atoms and the other core electrons are held. That cost less the 1s level's depth is set against its mean over eight O, or two atoms of that metal, drawn at random from the perfect cell, and the difference is added to the initial-state shift. A defect's cell is aligned with the perfect one on the levels of the half of the atoms that lie furthest from the defect. The atoms described are any hydroxyl's O, the nearest metal to any H on metal and, where electrons are trapped, the nearby metal or pair of metals whose spheres gain most s electrons in r²SCAN. Beside an H, those must also match the metals that hold the electrons in our DFT code. If that leaves no O or no metal, the most changed one is added, which is that within 4 Å whose 1s level the defect moves most, up or down. In, Ga and Zn count as bonded to O within 2.65, 2.35 and 2.5 Å, and to H within 2.45, 2.2 and 2.25, and H to O within 1.3.", "film's_making": "The film is modelled by 8 cubic, periodic and stoichiometric cells of 168 atoms, with no surface and no hydrogen of their own. A learned potential cooled each from a melt, at 10 K/ps from 1,900 to 700 K, at no pressure. r²SCAN relaxed the cells to zero pressure, though a cube keeps a shear stress of about 1 GPa, and aged them: it put a vacancy (neutral, and +2) or a proton at each O, or a hydride beside each metal atom, relaxed, undid that and relaxed again, and kept any form that was over 0.04 eV lower with no O–O or metal–metal bond. A wider search can still find lower ones. A sputtered or ALD film isn't made so, and its structure may differ.", "known_errors": "An initial-state shift can have the wrong sign beside a defect: in our first 450 or so defects, r²SCAN's hole added 0.4 to 1.0 eV at a hydroxyl, and took 0.3 to 1.0 eV from a metal with trapped electrons, 0.2 ± 0.1 from a hydride's metal and 0.1 ± 0.2 from an O beside a vacancy. Beside a charged defect that was alone, with no free carriers, the shifts would be roughly 0.2 eV higher for each positive charge and lower for each negative one, which can be 100% of them, and that isn't added. The few drawn atoms leave the zero of the shifts with a hole unsure by about 0.04 eV, or 8% of a shift of 0.5 eV. In five defects' cells, a cutoff of 600 eV or four k-points moved r²SCAN's shifts by at most 0.01 eV, or 2% of their mean size. Between gases, such shifts were within about 5% of those of PySCF with all electrons, though each metal had only two or three gases. No larger cell was tried, and no second code has repeated a film.", "lab_check": "Against hydroxyls' measured O 1s shifts in eight crystalline hydroxides and oxyhydroxides, r²SCAN's were 14% (0.16 eV) off on average, mostly too small, which passes our bar of 25%. LAK's and HSE06's were 12% off. In amorphous InGaZnO₄, ZnGa₂O₄ and ZnAl₂O₄, seven separations of O 1s from a metal's line, less the same in that metal's own oxide, were 92% (0.23 eV) off in r²SCAN, which misses that bar, though the sources themselves scatter by 0.1 to 0.3 eV. The shifts of metal–metal bonds in GaSe and InSe had the right sign and were 33% too small, but are too few for a test. No shift at a vacancy or a hydride was checked.", "series": "XPS shifts: added H atoms in amorphous In–Ga–Zn oxide (In:Ga:Zn = 1:3:2)", "cell": {"name": "cell 4, site 145", "atoms_with_no_defect": "In12 Ga36 Zn24 O96", "side_Å": 12.92, "film's_density_g/cm³": 5.48}, "charge": "−1", "hydrogen_is": "H on metal", "atoms_within_4_Å_of_the_defect_or_described_below,_by_their_numbers_in_this_cell,_xyz_in_Å": "H 168: 0.00 0.00 0.00; Zn 54: -0.57 -1.64 -0.29; In 4: 0.82 1.17 -1.14; O 77: -2.25 -0.82 0.14; O 154: 2.55 0.28 -0.12; Ga 24: -2.38 0.85 -0.77; O 88: 0.82 -2.39 0.91; O 123: -1.15 1.35 -2.04; Zn 66: 2.13 -0.99 1.62; O 145: 0.12 2.99 -0.27; Zn 65: -2.43 0.09 1.83; O 72: 1.11 -0.53 -2.92; O 151: -0.42 -2.73 -1.92; O 111: 0.81 -0.64 3.23; Zn 68: 2.86 -0.94 -1.65; O 113: -2.85 1.80 0.75; Ga 12: 0.34 1.11 3.44; O 98: -1.47 1.16 3.20; O 159: 1.17 2.54 2.63; O 95: 1.96 2.28 -2.51; Ga 21: -0.15 -1.80 -3.48; Ga 46: 1.10 3.65 1.14", "about_this_form": ["This form came from a search for H on metal, which usually isn't the lowest at this charge: in r²SCAN a hydroxyl beside a metal–metal bond is often lower."], "atoms": [{"line": "O 1s of atom 154", "is": "the most changed O within 4 Å", "neighbours_(and_how_many_O_each_metal_has)": "Zn at 1.98 Å (4 O), Ga at 2.04 Å (5 O), In at 2.20 Å (5 O), Zn at 2.20 Å (5 O)", "from_the_defect_Å": 2.57, "in_the_perfect_film": "Zn at 2.01 Å (4 O), In at 2.04 Å (5 O), Zn at 2.09 Å (4 O), Zn at 2.12 Å (5 O)", "moved_from_there_Å": 1.13, "initial-state_shift_in_r²SCAN_eV": -0.64, "of_which_the_change_from_the_perfect_film_eV": -0.41, "shift_with_the_hole_eV": {"r²SCAN": -1.07, "LAK": -1.1, "HSE06": -1.14}}, {"line": "Zn 2p of atom 54", "is": "the nearest metal to an H on metal", "neighbours": "O at 1.92, 1.96 and 1.98 Å; H at 1.76 Å; nearest metal Ga at 2.96 Å", "from_the_defect_Å": 1.76, "in_the_perfect_film": "O at 1.89, 1.96, 1.97 and 2.09 Å; nearest metal Zn at 3.00 Å", "moved_from_there_Å": 0.51, "initial-state_shift_in_r²SCAN_eV": 0.19, "of_which_the_change_from_the_perfect_film_eV": 0.41, "shift_with_the_hole_eV": {"r²SCAN": -0.21, "LAK": -0.27, "HSE06": -0.22}}], "other_atoms_within_4_Å": {"columns": "the atom (and its neighbours), its distance from the defect in Å, its initial-state shift in r²SCAN, and the change in that from the perfect film, in eV", "rows": ["In 4 (5 O and 1 H, was 5 O) 1.83 -0.40 -0.32", "O 77 (GaZn2) 2.40 -0.55 -0.13", "Ga 24 (4 O) 2.64 -0.50 0.02", "O 88 (GaZn2, was Ga2Zn2) 2.68 -0.34 -0.02", "O 123 (InGa2) 2.70 -0.20 -0.26", "Zn 66 (5 O) 2.85 -0.29 -0.02", "O 145 (In2Ga) 3.00 -0.62 -0.31", "Zn 65 (4 O) 3.05 0.16 0.00", "O 72 (InGaZn2) 3.17 -0.27 -0.07", "O 151 (InGaZn) 3.36 -0.14 -0.05", "O 111 (Ga2Zn) 3.39 0.01 -0.18", "Zn 68 (4 O) 3.43 -0.23 -0.04", "O 113 (Ga2Zn) 3.46 -0.57 -0.01", "Ga 12 (4 O) 3.64 0.06 -0.03", "O 98 (Ga2Zn) 3.71 0.35 0.01", "O 159 (Ga2Zn) 3.84 0.21 -0.13", "O 95 (InGaZn) 3.92 -0.61 -0.25", "Ga 21 (4 O) 3.93 -0.07 0.03", "Ga 46 (5 O) 3.98 0.01 -0.20"]}, "initial-state_shifts_in_r²SCAN_of_the_cell's_96_O": {"mean_change_from_the_perfect_film_of_the_12_within_4_Å_eV": -0.15, "greatest_eV": {"here": 0.88, "at_the_same_sites_in_the_perfect_film": 0.98}, "number_over_+0.8_eV": {"here": 1, "at_the_same_sites_in_the_perfect_film": 1}}, "rough_addition_to_the_shifts_beside_the_defect_if_it_were_alone,_with_no_background_or_free_carriers,_as_a_point_charge_in_the_film's_calculated_static_permittivity_eV": -0.23, "mean_seconds_for_one_hole_on_16_vCPUs,_with_the_last_two_starting_from_r²SCAN's_orbitals": {"the start in PBEsol": 292, "r²SCAN": 506, "LAK": 432, "HSE06": 2684}, "run_times": ["r²SCAN ground state, with core levels and field gradients, in VASP, 2 runs (168 to 169 atoms): 820 to 902 s each on 16 vCPUs (AMD EPYC, Intel Xeon).", "single points with a core hole in r²SCAN, then LAK, then HSE06, in VASP, 2 runs (169 atoms): 3,029 to 4,804 s each on 16 vCPUs (AMD EPYC).", "LAK ground state, with core levels and field gradients, in VASP (169 atoms): 1,002 s on 16 vCPUs (AMD EPYC).", "HSE06 ground state, with core levels and field gradients, in VASP (169 atoms): 3,837 s on 16 vCPUs (Intel Xeon)."]}